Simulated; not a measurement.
{"material": "amorphous Ge₂₆Se₇₄", "family": "selector and phase-change alloys", "design": {"base": "Se", "second": "Ge", "second_percent": 26, "third": null, "third_percent": 0, "fourth": null, "fourth_percent": 0}, "nominal_atomic_percent": {"Ge": 26.0, "Se": 74.0}, "method": "One cell of this glass, which learned potentials quenched from the melt and DFT then relaxed. One cell's values scatter about the glass's. The melts were cooled under a load, which was chosen to bring six trial glasses near their measured densities. So fast a quench leaves more disorder than a real glass has, and the composition may really crystallise or unmix. VASP then calculated the cells in r²SCAN+rVV10 at one k-point, without spin. A cell counts as relaxed if no force is over 0.15 eV/Å. A learned potential proposes how the ions follow a strain or a field, and directions in which it slides are pinned. That can leave one cell's modulus a fifth too high. The moduli are Voigt's averages, an upper bound. Neighbours are counted within 0.4 Å of the sum of their covalent radii but not across four-membered rings, and their means are over the atoms. The mean bond length averages each kind of bond's median. The formation energy is from the elements' crystals and molecules, whose runs had their own cutoff and k-meshes, with no correction. The electrons' responses are plain r²SCAN's. The spectrum is of independent electrons on a finer mesh, with the empty bands raised by HSE06's shift. Tauc's line is fitted where α is 100,000 to 400,000 per cm. The index is at 1550 nm, from that spectrum alone. The index leaves out the defects' absorption, below the Tauc gap or under 0.25 eV in r²SCAN. A nearly gapless cell's index can be a fifth from the others'.", "check_against_measurements": {"summary": "Against measurements on chalcogenide films and glasses, this method's mean error, and its root-mean-square error in a change, were: density 3% low and 4% (32 cases, and 1 with no value); Young's modulus 14% low and 20% (32 cases); index 7% high and 11% (18 cases); dielectric constant κ 4% high and 24% (8 cases, and 2 with no value); Tauc gap 22% low and 29% (27 cases). Over amorphous materials of all sorts, they were 1% high and 2% for 50 bond lengths, and 1% high and 13% for 53 coordination numbers. Between like materials the Tauc gap did no better than predicting no change. There were too few cases to judge dielectric constant κ. No formation energy or thermal conductivity was compared.", "properties": {"density": {"bar": "met", "least_change_taken_as_resolved": "10%"}, "Young's modulus": {"bar": "missed, with an error in a change of 20%, against a bar of 13% and 44% for predicting no change", "least_change_taken_as_resolved": "22%"}, "refractive index": {"bar": "missed, with an error in a change of 11%, against a bar of 3.5% and 22% for predicting no change", "least_change_taken_as_resolved": "13%"}, "mean bond length": {"bar": "missed, with an error in a change of 2.7% among films, against a bar of 2% and 22% for predicting no change", "least_change_taken_as_resolved": "4%"}, "mean coordination number": {"bar": "missed, with an error in a change of 13% (15% among films), against a bar of 10% and 69% for predicting no change", "least_change_taken_as_resolved": "17%"}}, "failed": {"Tauc gap, between like materials": "an error in a change of 29%, against a bar of 9% and 24% for predicting no change"}}, "atoms_in_the_cell": {"Ge": 26, "Se": 74}, "density_g_per_cm3": 4.047, "youngs_modulus_gpa": 12.267, "mean_coordination": 2.52, "mean_bond_length_angstrom": 2.373, "formation_energy_ev_per_atom": -0.16, "static_dielectric_constant": 6.864, "refractive_index": 2.36, "tauc_gap_ev": 1.94, "bulk_modulus_gpa": 10.83, "shear_modulus_gpa": 4.678, "electronic_dielectric_constant": 5.528, "hse06_gap_between_levels_at_gamma_ev": 2.189, "failures": [], "structure_from_the_learned_potential": {"cubic_cell_side_angstrom": 14.691, "positions_angstrom": {"Ge": [[8.423, 14.313, 3.258], [5.778, 4.976, 12.075], [12.068, 6.973, 6.93], [4.52, 3.804, 8.741], [9.436, 13.737, 10.433], [2.719, 12.231, 6.199], [12.762, 12.134, 10.328], [4.917, 9.617, 5.914], [0.511, 13.054, 8.78], [0.736, 0.464, 14.645], [14.388, 8.947, 11.552], [13.797, 8.862, 0.141], [0.341, 6.747, 8.625], [1.569, 0.719, 6.242], [3.296, 13.125, 0.398], [3.75, 5.57, 0.138], [7.313, 1.717, 9.83], [11.879, 2.847, 3.798], [5.475, 9.579, 8.995], [10.615, 11.716, 4.481], [12.068, 10.249, 2.265], [5.981, 12.793, 1.588], [9.598, 8.645, 6.367], [7.87, 10.271, 11.294], [0.355, 3.835, 0.076], [8.834, 3.186, 3.426]], "Se": [[10.116, 0.22, 8.478], [10.262, 14.092, 4.713], [1.014, 10.525, 12.803], [1.712, 5.412, 13.634], [8.493, 11.753, 9.561], [1.775, 5.607, 7.106], [12.929, 11.396, 4.151], [14.129, 2.758, 12.82], [10.502, 2.4, 1.91], [4.851, 3.523, 0.554], [7.504, 7.544, 6.234], [0.315, 2.424, 5.22], [4.734, 5.734, 10.087], [9.562, 9.882, 12.89], [1.215, 2.192, 1.53], [7.945, 0.396, 11.695], [4.927, 1.776, 9.905], [3.229, 10.579, 4.593], [6.017, 3.765, 6.841], [14.056, 8.242, 7.074], [4.528, 13.715, 6.752], [3.457, 13.445, 12.754], [6.115, 11.132, 7.29], [12.7, 10.976, 0.108], [13.107, 4.882, 1.027], [8.147, 8.38, 14.07], [13.335, 4.706, 3.335], [9.413, 6.435, 14.382], [11.258, 13.245, 11.825], [2.175, 5.505, 3.296], [9.743, 10.547, 2.626], [12.53, 9.784, 10.336], [5.052, 5.155, 5.298], [10.329, 7.667, 8.396], [9.703, 11.008, 6.529], [4.59, 0.024, 1.581], [0.93, 13.382, 5.192], [5.212, 6.83, 13.453], [3.824, 0.989, 5.638], [1.014, 13.073, 0.99], [13.202, 1.008, 4.502], [7.278, 8.385, 9.967], [5.856, 10.712, 12.496], [13.212, 0.907, 13.93], [2.205, 0.765, 12.755], [4.098, 8.201, 7.654], [12.929, 12.865, 8.067], [9.686, 6.376, 2.024], [1.332, 0.556, 8.602], [1.45, 9.148, 0.003], [3.634, 3.787, 3.888], [10.196, 3.426, 5.369], [6.959, 12.518, 3.719], [13.386, 5.266, 9.5], [11.1, 7.583, 4.863], [13.236, 7.464, 13.019], [7.149, 1.571, 3.812], [3.575, 6.935, 2.076], [8.162, 4.726, 11.817], [12.558, 4.688, 7.378], [6.389, 8.52, 4.425], [9.071, 14.389, 0.946], [4.313, 10.79, 10.698], [0.17, 12.866, 11.124], [4.389, 11.126, 1.038], [1.897, 11.207, 8.191], [8.286, 3.888, 9.64], [7.892, 0.621, 7.811], [12.956, 8.05, 2.178], [7.717, 12.684, 14.688], [4.803, 2.962, 12.955], [7.784, 5.209, 2.762], [1.462, 7.848, 10.369], [2.191, 3.61, 8.248]]}}, "structure_relaxed_by_dft": {"cubic_cell_side_angstrom": 14.693, "positions_angstrom": {"Ge": [[8.409, 14.341, 3.272], [5.788, 4.987, 12.043], [12.077, 7.011, 6.953], [4.586, 3.77, 8.678], [9.405, 13.715, 10.45], [2.736, 12.219, 6.199], [12.747, 12.15, 10.35], [4.911, 9.591, 5.923], [0.531, 13.05, 8.775], [0.68, 0.457, 0.004], [14.401, 8.959, 11.548], [13.8, 8.81, 0.128], [0.384, 6.758, 8.611], [1.578, 0.717, 6.229], [3.281, 13.119, 0.393], [3.736, 5.564, 0.112], [7.261, 1.68, 9.836], [11.877, 2.88, 3.847], [5.502, 9.579, 9.026], [10.591, 11.745, 4.447], [12.057, 10.271, 2.203], [5.989, 12.809, 1.55], [9.568, 8.644, 6.386], [7.905, 10.249, 11.323], [0.326, 3.839, 0.137], [8.817, 3.22, 3.442]], "Se": [[10.094, 0.218, 8.509], [10.23, 14.105, 4.763], [0.994, 10.544, 12.835], [1.686, 5.364, 13.634], [8.556, 11.69, 9.568], [1.791, 5.646, 7.04], [12.91, 11.436, 4.095], [14.006, 2.784, 12.91], [10.515, 2.451, 1.937], [4.883, 3.543, 0.526], [7.509, 7.481, 6.226], [0.332, 2.444, 5.223], [4.796, 5.71, 10.003], [9.574, 9.85, 12.95], [1.199, 2.198, 1.57], [7.85, 0.325, 11.696], [4.873, 1.732, 9.878], [3.22, 10.549, 4.588], [6.115, 3.701, 6.812], [14.072, 8.284, 7.1], [4.54, 13.71, 6.742], [3.33, 13.435, 12.74], [6.114, 11.112, 7.294], [12.738, 10.952, 0.041], [13.103, 4.904, 1.118], [8.149, 8.314, 14.078], [13.324, 4.765, 3.432], [9.477, 6.401, 14.401], [11.261, 13.303, 11.832], [2.228, 5.425, 3.283], [9.732, 10.621, 2.555], [12.479, 9.801, 10.42], [5.142, 5.058, 5.223], [10.328, 7.679, 8.424], [9.645, 11.016, 6.477], [4.625, 0.061, 1.462], [0.892, 13.357, 5.252], [5.146, 6.854, 13.39], [3.833, 0.955, 5.588], [1.019, 13.095, 1.085], [13.205, 1.033, 4.536], [7.275, 8.354, 10.011], [5.899, 10.737, 12.499], [13.141, 0.907, 14.018], [2.206, 0.806, 12.868], [4.094, 8.204, 7.686], [12.936, 12.874, 8.079], [9.736, 6.394, 2.046], [1.34, 0.56, 8.595], [1.457, 9.103, 14.676], [3.732, 3.714, 3.787], [10.154, 3.399, 5.416], [6.923, 12.558, 3.71], [13.429, 5.287, 9.488], [11.108, 7.64, 4.879], [13.251, 7.424, 12.974], [7.118, 1.599, 3.787], [3.575, 6.921, 2.065], [8.183, 4.719, 11.842], [12.542, 4.713, 7.382], [6.372, 8.457, 4.434], [9.056, 14.465, 0.963], [4.423, 10.953, 10.658], [0.178, 12.839, 11.131], [4.399, 11.12, 1.029], [1.948, 11.217, 8.221], [8.224, 3.864, 9.663], [7.887, 0.62, 7.798], [12.879, 8.038, 2.158], [7.766, 12.716, 14.693], [4.823, 2.979, 12.923], [7.811, 5.288, 2.825], [1.484, 7.885, 10.363], [2.278, 3.604, 8.062]]}}, "run_times": ["melt and quench on a learned NEP in LAMMPS, and an anneal on PET-MAD-S 1.6, 6 runs (100 atoms): 993 to 1,116 s each on 4 vCPUs (AMD EPYC).", "r²SCAN+rVV10 relaxation in VASP, 6 runs (100 atoms): 371 to 2,393 s each on 16 vCPUs (AMD EPYC, Intel Xeon).", "r²SCAN response to a field in VASP, 4 runs (100 atoms): 1,391 to 3,781 s each on 16 vCPUs (AMD EPYC, Intel Xeon).", "r²SCAN+rVV10 force constants in VASP, 4 runs (100 atoms): 448 to 1,057 s each on 16 vCPUs (AMD EPYC, Intel Xeon).", "r²SCAN+rVV10 elastic constants in VASP, 6 runs (100 atoms): 624 to 1,967 s each on 16 vCPUs (AMD EPYC, Intel Xeon).", "HSE06 levels in VASP, 4 runs (100 atoms): 123 to 212 s each on 16 vCPUs (AMD EPYC, Intel Xeon).", "r²SCAN optical spectrum in VASP, 4 runs (100 atoms): 357 to 948 s each on 16 vCPUs (AMD EPYC, Intel Xeon)."]}